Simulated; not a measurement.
{"formula": "SrTa2N4", "space_group": "Cmcm", "property": "effective masses", "method": {"name": "r²SCAN without spin–orbit coupling or phonons, as the bare bands' conductivity masses, averaged over each edge's carriers at 300 K", "program": "The DFT code and BoltzTraP2 26.3.1"}, "notes": ["A carrier's mass is the harmonic mean over directions.", "The distance to the next band is the least at one k-point, among the states within 0.1 eV of the edge.", "Coordinates of k are in the reciprocal axes of the conventional cell."], "caution": "Some of these results are doubtful; see the notes after them.", "values": {"electron_mass_mₑ": 0.49, "electron_masses_by_direction_mₑ": {"along a": 0.28, "along b": 0.71, "along c": 0.89}, "electron_density_of_states_mass_mₑ": 0.56, "effective_density_of_conduction_states_at_300_K_per_cm3": 1e+19, "conduction_bottom_at": "zone-boundary point k = (0, 1, 0)", "distance_to_the_next_conduction_band_eV": 0.57, "hole_mass_mₑ": 0.98, "hole_masses_by_direction_mₑ": {"along c": 0.63, "along a": 0.96, "along b": 2.4}, "hole_density_of_states_mass_mₑ": 1.5, "effective_density_of_valence_states_at_300_K_per_cm3": 4.7e+19, "valence_top_at": "Γ", "distance_to_the_next_valence_band_eV": 0.0}, "structure": {"cell": {"a": 3.131, "b": 10.521, "c": 10.651}, "sites": [["Sr", "4c", 0, 0.1102, 0.25], ["Ta", "8f", 0, 0.3648, 0.074], ["N", "4a", 0, 0, 0], ["N", "4c", 0, 0.4245, 0.25], ["N", "8f", 0, 0.2547, 0.6038]], "relaxed_in": "r²SCAN", "starting_structure": "a calculated one from the Alexandria database"}, "ground_state": {"method": "r²SCAN", "program": "dft", "energy_above_hull_meV_per_atom": 3, "magnetic_order": "none"}, "notes_on_the_results": {"notes": ["The gap of these bands, 0.62 eV, is well under HSE06's with spin–orbit coupling, 1.15, so a light band's mass is probably too light.", "The remaining notes are on the crystal's structure and ground state.", "At its size, the gap in r²SCAN is typically 20 to 40% too narrow, by our tests, and can be under half the real one."], "on_the_method": {"known_error": "These bands' gap is far from HSE06's, which our tests don't cover, and a light band's mass can then be off by a factor of two or more."}}, "run_times": {"this_property": ["r²SCAN single point with band energies, 6 runs (14 atoms, 180 k-points): from 7 s (bands at 68 k-points) to 16 s (bands at 320 k-points) on 16 vCPUs (AMD EPYC), summing to 73 s.", "BoltzTraP2, band interpolation and Boltzmann transport (14 atoms, 4 bands, 771 irreducible k-points): 38 s on 4 vCPUs (AMD EPYC).", "Together these used 22 vCPU-minutes."]}}